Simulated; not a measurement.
{"formula": "LiTa3O8", "space_group": "C2/c", "property": "point defect", "of": {"defect": "Mg on Li's site"}, "method": {"name": "r²SCAN supercell at one k-point, searched from several starting structures in PBEsol, corrected for its size, and set against HSE06's band edges, with the energies of the states that are stable or nearly so from a larger supercell of 192 atoms", "program": "VASP 6.6.1, with our DFT code for the band edges and the permittivity, and pydefect 0.10.1 for the correction", "known_error": "Twenty donors' levels were 0.15 eV from measured ones on average, but the seven deeper than 0.1 eV were 0.4 off and the worst 1.4; formation energies were 0.5 eV off for Schottky and Frenkel pairs, nearly all in halides, and a like calculation of neutral oxygen vacancies was 0.8 eV off; those tests had no larger supercell."}, "notes": ["Charges from +1 to −1 were calculated, in a supercell of 96 atoms whose images lie 10.1 Å apart. There, at one mean-value k-point, away from Γ, VASP relaxed 14 defect structures with PBEsol, and then, with r²SCAN, the best at each charge that the defect held. A relaxation stops, often at its first step in the second functional, once it is predicted to gain under 4 meV more in the first or 8 meV in the second, and that gain is counted. One that runs out of steps may have up to 50 meV left. The size correction (after Kumagai and Oba) uses a static permittivity of 24 to 30 by axis.", "Only the nearest neighbours are listed, so longer bonds may be left out. In such a compound of Ta, HSE06's gap may be too wide as well as too narrow, and the levels' depths err with it. The edges' error also passes into the formation energies of charged states, and of those with a shallow or localised carrier.", "The remaining notes are on the crystal's structure and ground state.", "In a wide-gap oxide of Ti, V, Nb, Ta, Mo or W, the gap in r²SCAN is typically 0 to 15% below the measured edge of absorption, by our tests."], "caution": "Some of these results are doubtful; see the notes after them.", "values": {"host_band_gap_eV": 4.94, "stable_charges": [1, 0], "further_charges_may_be_stable": true, "transition_levels": [{"charges": "+1/0", "above_valence_band_eV": null, "below_conduction_band_eV": null}], "formation_energy_with_fermi_level_at_valence_band_top_eV": {"+1": -4.31, "0": null}, "formation_energy_with_fermi_level_in_mid_gap_eV": -1.84, "growth_for_these_energies": {"favours_the_defect": "most", "chemical_potentials_from_elements_at_0_K_eV": {"Mg": -2.41, "Li": -1.95}, "in_equilibrium_with": ["solid Ta₂O₅ (structure by analogy)", "solid LiTa₄O₈ (structure by analogy)", "solid MgTa₂O₆ from the Materials Project"]}, "unpaired_electrons": {"+1": 0, "0": 1}}, "structure": {"cell": {"a": 9.429, "b": 11.565, "c": 5.045, "beta": 90.95}, "sites": [["Li", "4e", 0, 0.1571, 0.25], ["Ta", "4e", 0, 0.6692, 0.25], ["Ta", "8f", 0.2406, 0.0868, 0.7463], ["O", "8f", 0.1167, 0.197, 0.6048], ["O", "8f", 0.1166, 0.3219, 0.0754], ["O", "8f", 0.1325, 0.4365, 0.5817], ["O", "8f", 0.1461, 0.0491, 0.0639]], "relaxed_in": "r²SCAN", "starting_structure": "a calculated one from the Materials Project"}, "ground_state": {"method": "r²SCAN", "program": "our DFT code", "energy_above_hull_meV_per_atom": 0, "magnetic_order": "none"}, "notes_on_the_results": {"notes": ["Aligned by the mean electrostatic potential, HSE06's valence-band top lies 0.70 eV below r²SCAN's, and its conduction-band bottom 0.33 eV above r²SCAN's, whose gap is 3.91 eV with the supercell's settings. These values leave out spin–orbit coupling, which narrows the ground state's gap by 0.03 eV. Unless it is said below, a deep level stays put while those edges move, so its depth changes by that edge's shift.", "With r²SCAN, VASP also relaxed the states that are stable or nearly so in a larger supercell, of 192 atoms whose images lie 13.7 Å apart, and corrected them likewise. That changed their energies by +0.02 eV at +1 and +0.03 eV at 0 with the electron trapped. The results include those changes, while the structures, the relaxation that follows a capture and any other state's energy are the first cell's. Counting from the valence-band top, the first cell alone gave (+1/0) at 4.66 eV. Not all of that is settled.", "It isn't known whether the defect can turn negative.", "At a charge of +1, it has 6 O at 2.07 to 2.22 Å, where Li had 6 O at 2.09 to 2.38 Å. At a charge of 0 the defect has the localised electron. 49% of its orbital is on one Ta, with 15% in all on two more Ta, up to 5.6 Å away. The first Ta's 6 bonds to O, of 1.93 to 2.10 Å, lengthen by between 0.00 and 0.04 Å.", "The following capture's numbers are only for information, and aren't settled, since the energy of one of its two charges isn't. At a charge of 0 the defect can capture a hole from the valence-band top, which frees 4.67 eV. The atoms then move, by 0.9 amu^½ Å in mass-weighted distance, and give 0.48 eV to phonons, so the emission peaks at 4.19 eV. Of that relaxation, 0.26 eV is the correction for the cell's size, mostly for the ions' polarisation beyond it. The motion and its forces are only those within the cell. By the forces that set off that motion, the phonons' mean energy is 91 meV, and so the Huang–Rhys factor is 5.3. That makes the band 0.49 eV wide at half its height in the cold, and 0.51 eV at 300 K. The two states' parabolas cross 9.1 eV up, which is the classical barrier to capture without light. Any error in HSE06's gap passes into these energies.", "At a charge of −1 the extra electrons spread widely from each of the search's usual starting structures that settled in PBEsol, whose conduction band lies too low. So four distorted starting structures were relaxed again at a k-point where that band lies 0.20 eV higher. None gave a settled structure with those electrons localised in the gap. A DX centre isn't ruled out.", "At a charge of 0 the electron is loosely trapped. In our tests such ones came out up to 1.1 eV deeper than in HSE06, so that charge's energy and levels aren't settled.", "These numbers aren't settled, and are only for information. With the Fermi level at the valence-band top, the formation energy came out at 0.36 eV at a charge of 0. A localised carrier's energy is from an orbital of the distorted cell without it, and moves with its band edge from r²SCAN to HSE06. Counted from the valence-band top, the runs put the level (+1/0) at 4.67 eV.", "O₂ is taken as no richer than at 1000 K and 1 bar, and all else is at 0 K. With the Fermi level less than 4.31 eV above the valence-band top its energy is below zero, so it would form until it had pushed the Fermi level back."]}, "run_times": {"this_property": ["Our DFT code, r²SCAN single point (24 atoms, 36 k-points): 7 s on 4 vCPUs (AMD EPYC 9R45).", "Our DFT code, HSE06 single point with band energies (24 atoms, 24 k-points, bands at 6 k-points): 64 s on 16 vCPUs (AMD EPYC).", "Our DFT code, r²SCAN single point with band energies (24 atoms, 90 k-points, bands at 4 k-points): 7 s on 16 vCPUs (AMD EPYC).", "Our DFT code, r²SCAN DFPT Γ-point phonons, permittivity and Born charges with their ground state (24 atoms, 36 k-points, further k-points of its own for the field's response): 52 s on 16 vCPUs (AMD EPYC).", "pydefect, finite-size charge corrections, 22 runs: 2 to 4 s each on 4 vCPUs, summing to 49 s.", "Its runs, timed or not, include those on the perfect crystal, and any on an element, but not those behind its hull of competing phases."]}}